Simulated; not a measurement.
{"series": "A free film of a compound in the phase antipolar orthorhombic (Pbca) with (010) faces, 8 layers of cations thick, at its crystal's own lattice, bare", "what_changes": "the compound", "about": "These values are gathered from the members' own records, and the series may have further members that aren't given here. A pair of members is compared in the methods that have both. The methods disagree on it if two put it in opposite orders, each by more than any stated margin, and it's otherwise too close to tell if one is within that margin. Signs are counted likewise. A percentage is null where the mean size is within the margin. Agreement between methods doesn't show that they're right.", "quantities": [{"quantity": "the mean surface energy of its two faces, in J/m²", "methods_and_checks": ["Single points, in VASP unless another code is named, on r²SCAN+rVV10 structures that the learned potential PET-MAD searched, at 0 K with static nuclei. One-shot HSE06 is HSE06's energy and levels on r²SCAN+rVV10's orbitals, without self-consistency. r²SCAN+rVV10's bare surface energies, as means over Wulff shapes, against 17 measured on oxides, nearly all by calorimetry on powders: 28% off on average (our mark is 25%), and 7 are too large in size; the changes between them are 79% off (mark 50%), and 37 of 49 go the right way. This missed our marks. The measurements disagree too: monoclinic ZrO2 has 3.45 J/m² by its heat of solution (Radha et al., 2009), and 1.93 by that of adsorbing water (Drazin and Castro, 2015). r²SCAN+rVV10's shifts of the outer atoms, against 18 from diffraction on TiO2, Al2O3, MgO and ZnO: 64% off on average (our mark is 40%), and 12 are too large in size; 16 of 18 have the right sign. This missed our marks. A search with twice the effort, from another seed, found a lower form, by over 0.02 J/m², in 0 of 40 bare films that keep their phase. The largest gain was 0.00 J/m², or 0% of their mean surface energy. The records give the forms so found, but a film with no such start may have missed as much."], "members": [{"member": "HfO2", "r²SCAN+rVV10": 2.23, "r²SCAN": 1.952, "PBEsol": 1.813, "LDA": 2.037, "one-shot HSE06": 1.761}, {"member": "ZrO2", "note": "A triplet of the film was tried, and didn't converge.", "r²SCAN+rVV10": 1.977, "r²SCAN": 1.721, "PBEsol": 1.575, "LDA": 1.798, "one-shot HSE06": 1.545}, {"member": "Hf0.5Zr0.5O2", "r²SCAN+rVV10": 2.09, "r²SCAN": 1.824, "PBEsol": 1.696, "LDA": 1.931, "one-shot HSE06": 1.658}], "agreement": {"margin": 0.02, "all methods": {"on_each_member's_sign": {"agree": 3, "disagree": 0}, "on_each_pair's_order": {"agree": 3, "disagree": 0}}, "r²SCAN against r²SCAN+rVV10": {"on_each_member's_sign": {"agree": 3, "disagree": 0}, "on_each_pair's_order": {"agree": 3, "disagree": 0}, "mean_difference": -0.267, "mean_absolute_difference_as_percent_of_the_mean_size": 12.7, "mean_absolute_difference_in_changes_between_members_as_percent_of_their_mean_size": 8.7}, "PBEsol against r²SCAN+rVV10": {"on_each_member's_sign": {"agree": 3, "disagree": 0}, "on_each_pair's_order": {"agree": 3, "disagree": 0}, "mean_difference": -0.404, "mean_absolute_difference_as_percent_of_the_mean_size": 19.3, "mean_absolute_difference_in_changes_between_members_as_percent_of_their_mean_size": 9.1}, "LDA against r²SCAN+rVV10": {"on_each_member's_sign": {"agree": 3, "disagree": 0}, "on_each_pair's_order": {"agree": 3, "disagree": 0}, "mean_difference": -0.177, "mean_absolute_difference_as_percent_of_the_mean_size": 8.4, "mean_absolute_difference_in_changes_between_members_as_percent_of_their_mean_size": 13.4}, "one-shot HSE06 against r²SCAN+rVV10": {"on_each_member's_sign": {"agree": 3, "disagree": 0}, "on_each_pair's_order": {"agree": 3, "disagree": 0}, "mean_difference": -0.444, "mean_absolute_difference_as_percent_of_the_mean_size": 21.2, "mean_absolute_difference_in_changes_between_members_as_percent_of_their_mean_size": 14.6}}}, {"quantity": "the film's energy over the compound's usual crystal, in meV per cation", "methods_and_checks": ["Single points, in VASP unless another code is named, on r²SCAN+rVV10 structures that the learned potential PET-MAD searched, at 0 K with static nuclei. One-shot HSE06 is HSE06's energy and levels on r²SCAN+rVV10's orbitals, without self-consistency. r²SCAN+rVV10's bare surface energies, as means over Wulff shapes, against 17 measured on oxides, nearly all by calorimetry on powders: 28% off on average (our mark is 25%), and 7 are too large in size; the changes between them are 79% off (mark 50%), and 37 of 49 go the right way. This missed our marks. The measurements disagree too: monoclinic ZrO2 has 3.45 J/m² by its heat of solution (Radha et al., 2009), and 1.93 by that of adsorbing water (Drazin and Castro, 2015). r²SCAN+rVV10's shifts of the outer atoms, against 18 from diffraction on TiO2, Al2O3, MgO and ZnO: 64% off on average (our mark is 40%), and 12 are too large in size; 16 of 18 have the right sign. This missed our marks. A search with twice the effort, from another seed, found a lower form, by over 0.02 J/m², in 0 of 40 bare films that keep their phase. The largest gain was 0.00 J/m², or 0% of their mean surface energy. The records give the forms so found, but a film with no such start may have missed as much."], "members": [{"member": "HfO2", "r²SCAN+rVV10": 461.6, "r²SCAN": 427.2, "PBEsol": 398.0, "LDA": 428.6, "one-shot HSE06": 402.4}, {"member": "ZrO2", "note": "A triplet of the film was tried, and didn't converge.", "r²SCAN+rVV10": 415.9, "r²SCAN": 383.6, "PBEsol": 355.7, "LDA": 385.6, "one-shot HSE06": 363.2}, {"member": "Hf0.5Zr0.5O2", "r²SCAN+rVV10": 435.3, "r²SCAN": 402.0, "PBEsol": 376.7, "LDA": 409.1, "one-shot HSE06": 382.9}], "agreement": {"margin": 3.0, "all methods": {"on_each_member's_sign": {"agree": 3, "disagree": 0}, "on_each_pair's_order": {"agree": 3, "disagree": 0}}, "r²SCAN against r²SCAN+rVV10": {"on_each_member's_sign": {"agree": 3, "disagree": 0}, "on_each_pair's_order": {"agree": 3, "disagree": 0}, "mean_difference": -33.3, "mean_absolute_difference_as_percent_of_the_mean_size": 7.6, "mean_absolute_difference_in_changes_between_members_as_percent_of_their_mean_size": 4.6}, "PBEsol against r²SCAN+rVV10": {"on_each_member's_sign": {"agree": 3, "disagree": 0}, "on_each_pair's_order": {"agree": 3, "disagree": 0}, "mean_difference": -60.8, "mean_absolute_difference_as_percent_of_the_mean_size": 13.9, "mean_absolute_difference_in_changes_between_members_as_percent_of_their_mean_size": 10.9}, "LDA against r²SCAN+rVV10": {"on_each_member's_sign": {"agree": 3, "disagree": 0}, "on_each_pair's_order": {"agree": 3, "disagree": 0}, "mean_difference": -29.8, "mean_absolute_difference_as_percent_of_the_mean_size": 6.8, "mean_absolute_difference_in_changes_between_members_as_percent_of_their_mean_size": 14.9}, "one-shot HSE06 against r²SCAN+rVV10": {"on_each_member's_sign": {"agree": 3, "disagree": 0}, "on_each_pair's_order": {"agree": 3, "disagree": 0}, "mean_difference": -54.8, "mean_absolute_difference_as_percent_of_the_mean_size": 12.5, "mean_absolute_difference_in_changes_between_members_as_percent_of_their_mean_size": 14.9}}}, {"quantity": "the film's gap, in eV", "methods_and_checks": ["Single points, in VASP unless another code is named, on r²SCAN+rVV10 structures that the learned potential PET-MAD searched, at 0 K with static nuclei. One-shot HSE06 is HSE06's energy and levels on r²SCAN+rVV10's orbitals, without self-consistency. The crystals' ionisation energies in HSE06, one-shot or self-consistent, against 9 from photoemission on oxides and GaN: 7% off on average (our mark is 10%), and 3 are too large in size; the changes between them are 71% off (mark 50%), and 24 of 27 go the right way. This missed our marks. A search with twice the effort, from another seed, found a lower form, by over 0.02 J/m², in 0 of 40 bare films that keep their phase. The largest gain was 0.00 J/m², or 0% of their mean surface energy. The records give the forms so found, but a film with no such start may have missed as much. One-shot gaps are wider than self-consistent ones by 10% in TiO2, 32% in CeO2, and within 5% of them in our other compounds that had both."], "members": [{"member": "HfO2", "r²SCAN+rVV10": 3.96, "one-shot HSE06": 5.23}, {"member": "ZrO2", "note": "A triplet of the film was tried, and didn't converge.", "r²SCAN+rVV10": 3.59, "one-shot HSE06": 4.83}, {"member": "Hf0.5Zr0.5O2", "r²SCAN+rVV10": 3.44, "one-shot HSE06": 4.66}], "agreement": {"margin": 0.05, "one-shot HSE06 against r²SCAN+rVV10": {"on_each_member's_sign": {"agree": 3, "disagree": 0}, "on_each_pair's_order": {"agree": 3, "disagree": 0}, "mean_difference": 1.24, "mean_absolute_difference_as_percent_of_the_mean_size": 33.9, "mean_absolute_difference_in_changes_between_members_as_percent_of_their_mean_size": 9.6}}}, {"quantity": "the crystal's ionisation energy through the film's faces, as their mean, in eV", "methods_and_checks": ["Single points, in VASP unless another code is named, on r²SCAN+rVV10 structures that the learned potential PET-MAD searched, at 0 K with static nuclei. One-shot HSE06 is HSE06's energy and levels on r²SCAN+rVV10's orbitals, without self-consistency. The crystals' ionisation energies in HSE06, one-shot or self-consistent, against 9 from photoemission on oxides and GaN: 7% off on average (our mark is 10%), and 3 are too large in size; the changes between them are 71% off (mark 50%), and 24 of 27 go the right way. This missed our marks. A search with twice the effort, from another seed, found a lower form, by over 0.02 J/m², in 0 of 40 bare films that keep their phase. The largest gain was 0.00 J/m², or 0% of their mean surface energy. The records give the forms so found, but a film with no such start may have missed as much. One-shot gaps are wider than self-consistent ones by 10% in TiO2, 32% in CeO2, and within 5% of them in our other compounds that had both."], "members": [{"member": "HfO2", "r²SCAN+rVV10": 9.3, "one-shot HSE06": 10.06}, {"member": "ZrO2", "note": "A triplet of the film was tried, and didn't converge.", "r²SCAN+rVV10": 8.93, "one-shot HSE06": 9.68}, {"member": "Hf0.5Zr0.5O2", "r²SCAN+rVV10": 8.66, "one-shot HSE06": 9.42}], "agreement": {"margin": 0.05, "one-shot HSE06 against r²SCAN+rVV10": {"on_each_member's_sign": {"agree": 3, "disagree": 0}, "on_each_pair's_order": {"agree": 3, "disagree": 0}, "mean_difference": 0.757, "mean_absolute_difference_as_percent_of_the_mean_size": 8.4, "mean_absolute_difference_in_changes_between_members_as_percent_of_their_mean_size": 1.6}}}, {"quantity": "the mean surface stress, in N/m", "methods_and_checks": ["Single points, in VASP unless another code is named, on r²SCAN+rVV10 structures that the learned potential PET-MAD searched, at 0 K with static nuclei. One-shot HSE06 is HSE06's energy and levels on r²SCAN+rVV10's orbitals, without self-consistency. It hasn't been checked against measurements. A search with twice the effort, from another seed, found a lower form, by over 0.02 J/m², in 0 of 40 bare films that keep their phase. The largest gain was 0.00 J/m², or 0% of their mean surface energy. The records give the forms so found, but a film with no such start may have missed as much."], "members": [{"member": "HfO2", "r²SCAN+rVV10": -3.37}, {"member": "ZrO2", "note": "A triplet of the film was tried, and didn't converge.", "r²SCAN+rVV10": -3.32}, {"member": "Hf0.5Zr0.5O2", "r²SCAN+rVV10": -1.99}]}]}